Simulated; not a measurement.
{"formula": "PtF4", "space_group": "Fdd2", "property": "Seebeck coefficient against doping and temperature", "of": {"carriers": "holes"}, "method": {"name": "Boltzmann equation at a constant relaxation time, on HSE06's bands with spin–orbit coupling, as our own script fitted them to its levels and r²SCAN's", "program": "The DFT code and BoltzTraP2 26.3.1"}, "notes": ["BoltzTraP2 interpolated the bands from 171 k-points that symmetry leaves distinct, and misses further points near the edges by about 2 meV.", "Each mass is that of one parabolic band with as many holes and the same conductivity or Seebeck coefficient.", "The values without an axis are for grains of all orientations side by side.", "While one sign of carrier conducts, the coefficient depends on how the relaxation time changes with energy, and not on its length. The second set of values has scattering in proportion to the density of states, which in doped crystals missed measurements by more, nearly always falling short, and sometimes had the wrong sign.", "Doping only moves the Fermi level in the static crystal's bands, which is crude at 10²¹ per cm³. Phonon drag and polarons are left out, and whether the crystal can be so doped or so heated isn't calculated.", "The remaining notes are on the crystal's structure and ground state.", "In our tests on compounds of Rh, Ir, Pd, Pt or Au with oxygen or a halogen, the gap in r²SCAN was typically 30 to 50% narrower than HSE06's, which may itself be too wide.", "With spin–orbit coupling a gap in r²SCAN is usually too narrow, so it needn't be nearer the real one than the gap without."], "caution": "Some of these results are doubtful; see the notes after them.", "values": {"net_doping_per_cm3": [1e+18, 1e+19, 1e+20, 1e+21], "seebeck_coefficient_microvolt_per_K": {"300 K": [804, 605, 407, 205], "600 K": [845, 646, 448, 248], "900 K": [873, 675, 476, 277]}, "seebeck_coefficient_with_scattering_by_density_of_states_microvolt_per_K": {"300 K": [825, 626, 428, 228], "600 K": [856, 658, 459, 258], "900 K": [883, 685, 486, 287]}, "seebeck_coefficient_by_axis_microvolt_per_K": {"a": {"300 K": [798, 599, 400, 200], "600 K": [846, 648, 449, 250], "900 K": [881, 683, 485, 287]}, "b": {"300 K": [801, 603, 404, 203], "600 K": [842, 643, 445, 245], "900 K": [869, 671, 472, 273]}, "c": {"300 K": [824, 625, 426, 224], "600 K": [851, 652, 454, 252], "900 K": [868, 670, 471, 270]}}, "conductivity_over_relaxation_time_1e18_per_ohm_m_s": {"300 K": [0.0018, 0.017, 0.17, 1.7], "600 K": [0.0013, 0.013, 0.13, 1.3], "900 K": [0.0011, 0.011, 0.11, 1.1]}, "conductivity_over_relaxation_time_by_axis_1e18_per_ohm_m_s": {"a": {"300 K": [0.0019, 0.018, 0.18, 1.7], "600 K": [0.0014, 0.014, 0.14, 1.3], "900 K": [0.0012, 0.012, 0.12, 1.2]}, "b": {"300 K": [0.0025, 0.025, 0.25, 2.4], "600 K": [0.0019, 0.019, 0.19, 1.8], "900 K": [0.0016, 0.016, 0.16, 1.5]}, "c": {"300 K": [0.00086, 0.0086, 0.086, 0.85], "600 K": [0.00074, 0.0074, 0.073, 0.72], "900 K": [0.00062, 0.0062, 0.062, 0.6]}}, "fermi_level_below_the_valence_band_top_eV": {"300 K": [-0.2, -0.14, -0.08, -0.01], "600 K": [-0.43, -0.31, -0.19, -0.07], "900 K": [-0.67, -0.5, -0.32, -0.13]}, "conductivity_mass_in_electron_masses": {"300 K": [16, 16, 16, 17], "600 K": [21, 21, 21, 22], "900 K": [25, 25, 25, 26]}, "seebeck_mass_in_electron_masses": {"300 K": [11, 11, 11, 10], "600 K": [7.6, 7.6, 7.6, 7.2], "900 K": [6.3, 6.3, 6.3, 6.1]}, "highest_power_factor_over_relaxation_time_1e10_W_per_m_K2_s": {"300 K": 7.0, "600 K": 8.0, "900 K": 8.4}, "doping_at_that_power_factor_per_cm3": {"300 K": 1e+21, "600 K": 1e+21, "900 K": 1e+21}, "seebeck_coefficient_at_that_power_factor_microvolt_per_K": {"300 K": 205, "600 K": 248, "900 K": 277}, "gap_of_these_bands_eV": 3.33}, "structure": {"cell": {"a": 9.289, "b": 9.564, "c": 5.739}, "sites": [["Pt", "8a", 0, 0, 0], ["F", "16b", 0.1181, 0.0858, 0.7768], ["F", "16b", 0.1199, 0.0878, 0.2601]], "relaxed_in": "r²SCAN", "starting_structure": "a measured one from the Crystallography Open Database"}, "ground_state": {"method": "r²SCAN", "program": "dft", "energy_above_hull_meV_per_atom": 0, "magnetic_order": "none"}, "notes_on_the_results": {"notes": ["The holes are so heavy that they may hop rather than move in bands, which the calculation assumes.", "The bands are r²SCAN's, corrected by a fit to HSE06's own levels at 55 k-points. Near the edges the fit misses a point that is left out of it by about 2 meV, on average.", "The bands have a gap of 3.33 eV, against a gap of 1.71 eV in r²SCAN with spin–orbit coupling.", "Within 0.3 eV of their top, the valence bands have maxima at a point near k = (0, 0.5, 0.24) (one valley, with one spin), at the zone-boundary point k = (1, 0, 0) (one valley, with one spin, 0.07 eV lower), at the zone-boundary point k = (0.5, 0.5, 0.5) (4 valleys, with one spin, 0.09 eV lower), at the zone-boundary point k = (1, 0, 0) (one valley, with one spin, 0.26 eV lower) and further off at other points. Here k is in the reciprocal axes of the conventional cell. Valleys with a barrier of under 15 meV between them count as one. Where the coupling parts the spins, a valley that is named for a point may lie beside it.", "The highest power factor is sought among the dopings of 10¹⁷ to 10²¹ per cm³ that give the coefficient the carriers' own sign, and leave the Fermi level within 0.5 eV of the gap. At 300, 600 and 900 K it is still rising at one of those limits."], "on_the_method": {"known_error": "In our only tests with gaps over 1 eV in r²SCAN, on three oxides and TiCoSb, whose gaps reach 2.2 eV, it fell short of all 14 measured coefficients, typically by a third."}}, "run_times": {"this_property": ["r²SCAN+SOC single point with band energies, 3 runs (10 atoms, 72 k-points): from 12 s (bands at 35 k-points) to 27 s (bands at 130 k-points) on 16 vCPUs (AMD EPYC), summing to 61 s.", "r²SCAN+SOC single point with band energies, 2 runs (10 atoms, 72 k-points): 18 s (bands at 8 k-points) and 19 s (bands at 4 k-points) on 4 vCPUs (AMD EPYC).", "Gaussian-process model of a hybrid's correction to the bands, 3 runs: 1 to 2 s each on 4 vCPUs (AMD EPYC), summing to 5 s.", "HSE06+SOC single point with band energies, 2 runs (10 atoms, 3×3×3 k-mesh, light settings): 92 s (bands at 20 k-points) and 2.2 min (bands at 27 k-points) on 16 vCPUs (AMD EPYC).", "BoltzTraP2, band interpolation and Boltzmann transport (10 atoms, 18 bands, 171 irreducible k-points): 11 s on 4 vCPUs (AMD EPYC).", "BoltzTraP2, band interpolation and search for valleys (10 atoms, 18 bands, 171 irreducible k-points): 3 s on 4 vCPUs (AMD EPYC).", "Together these used 81 vCPU-minutes."]}}